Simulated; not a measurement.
{"formula": "Rb2Cu2CrS4", "space_group": "P4_2/mcm", "property": "relaxed structure and formation energy", "method": {"name": "r²SCAN", "program": "dft", "known_error": "On compounds other than oxides and halides in our tests, it missed measured formation enthalpies by 0.06 eV per atom and volumes by 1.6% on average. Its competing phases and elements may have used any of our builds. Put on one zero, their energies agreed within 0.13 meV per atom in nine of ten, but about one magnetic run in fifty ended in another state."}, "notes": ["A learned potential took the relaxation's first steps, and DFT finished it. No distortion of lower symmetry was looked for, except any that an order of spins or orbitals brings, so the crystal may be unstable against one.", "The hull is built from a list of measured and predicted phases of these elements, in the same method. Most of those were relaxed by a learned potential and then loosely by DFT, which in a few left the potential's cell as it was.", "In our tests the cohesive energies of 22 transition metals missed by 0.4 eV per atom on average, and a compound carries its elements' errors in proportion.", "The formation energy is relative to bcc Rb, fcc Cu, antiferromagnetic bcc Cr and orthorhombic S₈.", "Our list of phases has no other structure of this formula, so none was compared.", "r²SCAN can choose the wrong magnetic order, or give one to a crystal that really has none."], "caution": "Some of these results are doubtful; see the notes after them.", "values": {"formation_energy_eV_per_atom": -0.94, "energy_above_hull_meV_per_atom": 0, "cohesive_energy_eV_per_atom": 3.67, "band_gap_eV": 0.26, "gap_is_direct": false, "least_direct_gap_eV": 0.6, "density_g_per_cm3": 3.87, "volume_Å3_per_atom": 22.79, "magnetic_order": "ferromagnetic", "kind_of_order_is_decided_in_this_method": false, "net_moment_μB_per_formula_unit": 2.0, "dimensions_of_bonding": 3, "is_polar": false, "nearest_neighbours_Å": {"Cr–S": 2.21, "Cu–S": 2.33, "Rb–S": 3.44}, "neighbours": {"Rb": "8 S (4 at 3.44 and 4 at 3.50 Å) [RbS₈ cube]", "Cu": "4 S at 2.33 Å and 2 Cr at 2.81 Å [CuS₄ tetrahedron, angles 100 to 117°]", "Cr": "4 S at 2.21 Å and 4 Cu at 2.81 Å [CrS₄ tetrahedron]", "S": "1 Cr at 2.21 Å, 2 Cu at 2.33 Å and 4 Rb (2 at 3.44 and 2 at 3.50 Å)"}, "shortest_distances_of_other_pairs_Å": {"Rb–Rb": 3.78, "Rb–Cu": 3.81, "Rb–Cr": 3.86, "Cu–Cu": 3.97}, "lowest_mixture_of_other_formulas": [{"formula": "RbCu2S2", "space_group": "I4/mmm", "share_of_atoms": 0.476, "formation_energy_eV_per_atom": -0.7, "structure_is_by_analogy": true}, {"formula": "RbCr3S5", "space_group": "C2/m", "share_of_atoms": 0.286, "formation_energy_eV_per_atom": -1.179, "structure_is_from": "the Materials Project"}, {"formula": "Rb4CrS4", "space_group": "P-43n", "share_of_atoms": 0.143, "formation_energy_eV_per_atom": -1.254, "structure_is_by_analogy": true}, {"formula": "RbCuS", "space_group": "Cmcm", "share_of_atoms": 0.095, "formation_energy_eV_per_atom": -0.878, "structure_is_from": "OQMD"}], "energy_above_that_mixture_meV_per_atom": -7}, "structure": {"cell": {"a": 5.615, "c": 13.009}, "sites": [["Rb", "4i", 0.2619, 0.2619, 0], ["Cu", "4e", 0, 0.5, 0.25], ["Cr", "2b", 0, 0, 0.25], ["S", "8o", 0.232, 0.232, 0.3435]], "relaxed_in": "r²SCAN", "before_relaxation": {"source": "a guess, made by putting other elements into another crystal's structure, and relaxing or resizing it with learned potentials", "space_group": "P4_2/mcm", "cell": {"a": 5.589, "c": 13.259}, "sites": [["Rb", "4i", 0.2591, 0.2591, 0], ["Cu", "4e", 0, 0.5, 0.25], ["Cr", "2b", 0, 0, 0.25], ["S", "8o", 0.2335, 0.2335, 0.343]]}}, "notes_on_the_results": {"notes": ["Through its 4 S, Cu shares edges with 2 Cr, and corners with 4 Cu (Cu–S–Cu 117°). Through its 4 S, Cr shares edges with 4 Cu. That count leaves out Rb.", "The relaxed crystal is itself among the listed phases, one built by analogy with a form of Rb₂Cu₂TiS₄.", "The magnetic order is undecided, since the lowest states are too close to rank with confidence.", "The gap depends on the order: in r²SCAN and on the same k-points, another state, with opposed spins and no net moment, has a gap that is 0.18 eV wider.", "The band gap is indirect, from M to Γ. Both edges of the gap belong to the majority spin. The least direct gap within one spin lies at M.", "Calculated moments can open a gap as narrow as this crystal's in one that is really a metal, as r²SCAN's do in TaSe₂, though a real gap may also be wider."]}, "run_times": {"relaxation_and_ground_state": ["The learned potential PET-OMat, first guess at the structure, which DFT may not use (18 atoms): 8 s on 4 vCPUs (AMD EPYC).", "r²SCAN single point, 5 runs (18 atoms): from 16 s (75 k-points, light settings) to 39 s (32 k-points, spin-polarised) on 4 vCPUs (Intel Xeon), summing to 2.4 min.", "r²SCAN single point, 17 runs (spin-polarised): from 7 s (18 atoms, 100 k-points, light settings) to 32 s (36 atoms, 32 k-points, light settings) on 16 vCPUs, summing to 4.2 min.", "r²SCAN relaxation (18 atoms, 64 k-points, spin-polarised, 5 steps): 12 s on 16 vCPUs (AMD EPYC).", "r²SCAN single point with band energies, 3 runs (18 atoms, 100 k-points, spin-polarised): from 8 s (bands at 13 k-points) to 14 s (bands at 6 k-points) on 16 vCPUs, summing to 36 s.", "Together these used 91 vCPU-minutes."]}}